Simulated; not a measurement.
{"formula": "Ta6Cr7", "space_group": "R-3m", "property": "Bader charges", "method": {"name": "r²SCAN, with Bader's analysis of the density", "program": "our DFT code", "known_error": "In our tests on over 100 crystals, our DFT code's and VASP's mean charges of an element differed by 0.01 e in the median, and by about 0.3 e at most, in perchlorates, where our DFT code's match a calculation with all the electrons."}, "notes": ["Sites are numbered by element in the order of the structure's list, and are given only where an element's atoms differ by 0.05 e or more.", "A Bader charge is not an oxidation state: in a salt it's usually smaller, and in an alloy it also counts how the atoms share the space.", "Our own script averages the atoms' charges, and gives any maximum of the density on a bond between two like atoms of a non-metal or metalloid to those atoms.", "Electrons between the atoms, as in an electride, count as an atom's unless the density has a maximum there.", "The values leave out spin–orbit coupling.", "The remaining notes are on the crystal's structure and ground state.", "r²SCAN puts the magnetic metals Cr, Fe and Co too low in energy beside many of their compounds, so one that has been made can seem unstable, most of all where that element is among its competing phases."], "structure": {"cell": {"a": 4.879, "c": 27.536}, "sites": [["Ta", "6c", 0, 0, 0.1672], ["Ta", "6c", 0, 0, 0.3501], ["Ta", "6c", 0, 0, 0.4521], ["Cr", "3a", 0, 0, 0], ["Cr", "18h", 0.1649, 0.8351, 0.7401]], "relaxed_in": "r²SCAN", "starting_structure": "a calculated one from the Open Quantum Materials Database"}, "values": {"mean_charges_e": {"Ta": 0.43, "Cr": -0.37}, "charges_of_unlike_sites_e": {"Ta1": 0.32, "Ta2": 0.7, "Ta3": 0.28}, "mean_basin_volumes_Å3": {"Ta": 16.2, "Cr": 13.1}}, "ground_state": {"method": "r²SCAN", "program": "our DFT code", "energy_above_hull_meV_per_atom": 63, "magnetic_order": "none"}, "run_times": {"this_property": ["Our DFT code, r²SCAN single point with Bader charges (13 atoms, 500 k-points): 69 s on 4 vCPUs (AMD EPYC)."]}}